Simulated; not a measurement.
{"material": "amorphous Al₀.₈La₀.₂O₁.₀₉N₀.₂₇ on GaN", "family": "amorphous insulators on GaN and silicon carbide", "design": {"channel": "GaN", "host": "Al", "guest": "La", "share": 0.2, "nitrogen": 0.2}, "what": "one cell of amorphous Al₀.₈La₀.₂O₁.₀₉N₀.₂₇", "formula": "Al40La10N14O54", "method": "Quenched from the melt with the learned potential PET-MAD, which also gave the vibrations, and relaxed with its cell in r²SCAN (our DFT code). The gap with vibrations is from one snapshot, so its difference from the gap at rest is noisy. A gap is at Γ. It passes over one filled level for every 20 anions, and up to as many empty ones that are spread over fewer than ten atoms. Our DFT code is version 0.2.0, and VASP is version 6.6.1, in our patched build r10. PET-MAD gives forces in two ways, as the gradient of its energy and by a quicker direct prediction, which needn't agree with it. This cell was quenched with the gradient, and the glasses in the method's own check against measurements with the direct forces. The optical permittivity is from r²SCAN in VASP.", "check_against_measurements": {"summary": "Barriers for holes were compared with 18 photoemission values from three groups, mostly of simple oxides on GaN. A change of insulator within one group's values was 0.63 eV off, against 1.03 eV for predicting no change, but among the metal oxides alone it was hardly better than predicting no change. Barriers for electrons failed the same check (1.6 eV off, no better than no change), and oxynitrides, the interface's own dipole and the other properties are unchecked.", "properties": {"barrier for holes": {"bar": "missed, with an error in a change of 0.63 eV, where 0.5 was allowed and predicting no change gives 1.03", "least_change_taken_as_resolved": "0.65 eV"}}, "failed": {"barrier for electrons": "an error in a change of 1.63 eV, against a bar of 0.50 and 1.60 for predicting no change"}}, "known_limit": "Against 12 measured cases on GaN and SiC, ten of this method's conduction edges were within about 0.8 eV, as often high as low. MgO's was about 3 eV too low, and that of an oxide of Al and Ti 1.5 eV too high. So a change in the barrier for electrons between insulators was no better than predicting none.", "caveats": ["By our own rule, a cell is partly crystallised if its cations' strongest Bragg peak is over half a perfect crystal's. Glassy ones have 0.15 to 0.4 of it, and some lie between.", "The hybrid's gaps of these glasses can miss those of real films by about 2 eV either way. Silica's is 9.9 eV against a measured 8.9 (Afanas'ev and Stesmans, 2000), and MgO's barriers on GaN are 2.3 eV for holes and 0.1 for electrons, against a measured 1.2 and 2.8 (Supardan and colleagues, 2019)."], "quench_ps": 13.8, "partly_crystallised": false, "density_g_cm3": 3.696, "optical_permittivity_zz": 3.245, "gap_ev": {"r2scan": 3.252, "hse06": 4.128, "dielectric_dependent_pbe0": 5.335, "dielectric_dependent_pbe0_with_vibrations": 5.284}, "cations": {"Al": {"anions_around": 4.05, "median_bond_angstrom": 1.801}, "La": {"anions_around": 6.6, "median_bond_angstrom": 2.482}}, "largest_force_left_ev_angstrom": 0.035, "structure_from_learned_potential": {"lattice_angstrom": [[11.674, 0.0, 0.0], [0.0, 11.674, 0.0], [0.0, 0.0, 11.674]], "sites_fractional": [["N", 0.7267, 0.8216, 0.4559], ["O", 0.1754, 0.7146, 0.7263], ["N", 0.3875, 0.832, 0.6473], ["O", 0.758, 0.7652, 0.1922], ["O", 0.5645, 0.9541, 0.0998], ["O", 0.0208, 0.005, 0.4617], ["O", 0.1889, 0.5312, 0.199], ["Al", 0.7248, 0.2543, 0.4289], ["La", 0.6735, 0.828, 0.9649], ["La", 0.459, 0.4746, 0.0245], ["O", 0.3207, 0.588, 0.5304], ["N", 0.1847, 0.9684, 0.7666], ["O", 0.3948, 0.1649, 0.5326], ["N", 0.3088, 0.9879, 0.0267], ["Al", 0.1223, 0.3278, 0.7383], ["O", 0.3543, 0.1557, 0.2045], ["Al", 0.5175, 0.9082, 0.7168], ["Al", 0.7112, 0.627, 0.1766], ["La", 0.4707, 0.474, 0.4368], ["La", 0.0282, 0.5816, 0.3259], ["O", 0.1525, 0.1935, 0.1001], ["Al", 0.75, 0.4564, 0.3227], ["Al", 0.0434, 0.854, 0.4663], ["Al", 0.9097, 0.4802, 0.0578], ["Al", 0.926, 0.279, 0.3327], ["La", 0.9688, 0.1144, 0.6123], ["Al", 0.4098, 0.6791, 0.6126], ["O", 0.7412, 0.6036, 0.5683], ["O", 0.9793, 0.1127, 0.9376], ["Al", 0.2454, 0.0791, 0.1382], ["Al", 0.4736, 0.2361, 0.1466], ["Al", 0.6839, 0.5613, 0.9067], ["O", 0.2951, 0.8048, 0.9009], ["O", 0.153, 0.2396, 0.8595], ["La", 0.3697, 0.9672, 0.4631], ["La", 0.806, 0.7532, 0.6741], ["Al", 0.7754, 0.9932, 0.7625], ["O", 0.5864, 0.1594, 0.2182], ["N", 0.8261, 0.5022, 0.9202], ["O", 0.3839, 0.6067, 0.7563], ["Al", 0.5337, 0.1466, 0.5937], ["N", 0.5575, 0.2271, 0.7344], ["Al", 0.665, 0.6766, 0.46], ["N", 0.7554, 0.9912, 0.2954], ["N", 0.0179, 0.5833, 0.0195], ["Al", 0.5846, 0.3932, 0.7248], ["O", 0.0353, 0.3727, 0.3044], ["O", 0.3857, 0.3599, 0.8584], ["O", 0.5318, 0.9601, 0.3538], ["Al", 0.4694, 0.018, 0.0034], ["Al", 0.4458, 0.2187, 0.8515], ["Al", 0.2262, 0.8515, 0.6645], ["Al", 0.0673, 0.2259, 0.9839], ["O", 0.5809, 0.4656, 0.8563], ["N", 0.1579, 0.2108, 0.6374], ["O", 0.8811, 0.768, 0.898], ["O", 0.7318, 0.369, 0.6996], ["Al", 0.2114, 0.4882, 0.5476], ["O", 0.2737, 0.3736, 0.4654], ["O", 0.5238, 0.6578, 0.512], ["Al", 0.0606, 0.6554, 0.6413], ["Al", 0.0578, 0.8671, 0.1995], ["O", 0.8156, 0.5135, 0.1764], ["O", 0.8667, 0.5067, 0.3983], ["O", 0.537, 0.9944, 0.5887], ["O", 0.9627, 0.3379, 0.0036], ["Al", 0.8138, 0.8382, 0.317], ["Al", 0.7122, 0.2301, 0.7536], ["O", 0.2683, 0.5884, 0.9663], ["O", 0.4733, 0.1727, 0.9965], ["O", 0.7776, 0.1196, 0.6854], ["O", 0.4701, 0.4315, 0.6371], ["O", 0.9898, 0.772, 0.5784], ["Al", 0.2075, 0.1254, 0.7608], ["O", 0.6005, 0.3354, 0.0918], ["Al", 0.6594, 0.9695, 0.4422], ["O", 0.4097, 0.3749, 0.1885], ["Al", 0.2655, 0.8412, 0.0421], ["O", 0.3482, 0.1157, 0.8057], ["O", 0.8747, 0.2555, 0.4815], ["Al", 0.3642, 0.4556, 0.744], ["O", 0.7981, 0.1469, 0.1064], ["O", 0.6728, 0.6871, 0.8302], ["O", 0.6479, 0.1379, 0.4839], ["La", 0.8764, 0.4596, 0.5853], ["O", 0.6712, 0.8932, 0.7322], ["Al", 0.0889, 0.073, 0.3458], ["O", 0.6281, 0.6101, 0.0488], ["N", 0.4862, 0.9425, 0.8662], ["Al", 0.6982, 0.2489, 0.1642], ["O", 0.2195, 0.4396, 0.699], ["Al", 0.9325, 0.6239, 0.8943], ["O", 0.9734, 0.3474, 0.7513], ["O", 0.9582, 0.6089, 0.743], ["N", 0.7779, 0.3024, 0.2846], ["N", 0.0722, 0.5454, 0.5299], ["O", 0.9702, 0.141, 0.2808], ["O", 0.7841, 0.2464, 0.8845], ["O", 0.6536, 0.5849, 0.319], ["Al", 0.158, 0.6148, 0.0747], ["Al", 0.8804, 0.3653, 0.8702], ["Al", 0.8338, 0.1294, 0.9645], ["Al", 0.2569, 0.2294, 0.5164], ["O", 0.9534, 0.952, 0.1237], ["Al", 0.2746, 0.671, 0.8396], ["O", 0.6529, 0.3878, 0.4446], ["N", 0.9805, 0.8089, 0.3263], ["La", 0.0096, 0.9125, 0.9074], ["O", 0.1916, 0.8643, 0.5151], ["O", 0.1597, 0.9885, 0.2401], ["La", 0.219, 0.3334, 0.246], ["Al", 0.3245, 0.9587, 0.8565], ["Al", 0.8694, 0.051, 0.2052], ["O", 0.9138, 0.949, 0.7281], ["N", 0.1512, 0.7742, 0.112], ["Al", 0.6083, 0.0101, 0.2312], ["O", 0.7742, 0.0041, 0.912], ["O", 0.1966, 0.1597, 0.3974]]}, "structure_after_r2scan": {"lattice_angstrom": [[11.739, 0.104, 0.101], [0.104, 11.959, -0.054], [0.101, -0.054, 11.294]], "sites_fractional": [["N", 0.7257, 0.8033, 0.4531], ["O", 0.1805, 0.7185, 0.7259], ["N", 0.3934, 0.831, 0.638], ["O", 0.7611, 0.7624, 0.182], ["O", 0.571, 0.9593, 0.0976], ["O", 0.0221, 0.0053, 0.4651], ["O", 0.1936, 0.5354, 0.2012], ["Al", 0.7222, 0.2767, 0.4388], ["La", 0.6811, 0.828, 0.9683], ["La", 0.463, 0.4729, 0.0325], ["O", 0.322, 0.5828, 0.5245], ["N", 0.1906, 0.9702, 0.7672], ["O", 0.3824, 0.1511, 0.5383], ["N", 0.3133, 0.9864, 0.0312], ["Al", 0.1227, 0.3276, 0.7426], ["O", 0.3517, 0.1574, 0.2115], ["Al", 0.5233, 0.9067, 0.7078], ["Al", 0.7116, 0.6278, 0.1738], ["La", 0.4721, 0.4678, 0.4286], ["La", 0.0291, 0.5876, 0.3243], ["O", 0.148, 0.189, 0.107], ["Al", 0.7545, 0.4633, 0.32], ["Al", 0.0456, 0.8574, 0.467], ["Al", 0.9129, 0.4768, 0.0588], ["Al", 0.9222, 0.2804, 0.327], ["La", 0.9656, 0.1252, 0.6135], ["Al", 0.4096, 0.676, 0.6061], ["O", 0.742, 0.6019, 0.5818], ["O", 0.9782, 0.1133, 0.9357], ["Al", 0.2466, 0.0805, 0.1426], ["Al", 0.4717, 0.2348, 0.1548], ["Al", 0.6844, 0.5617, 0.9032], ["O", 0.3081, 0.807, 0.8987], ["O", 0.1526, 0.2419, 0.8666], ["La", 0.365, 0.9682, 0.4544], ["La", 0.8127, 0.7513, 0.6729], ["Al", 0.7748, 0.9914, 0.7552], ["O", 0.5858, 0.1595, 0.2249], ["N", 0.8281, 0.5021, 0.9171], ["O", 0.3847, 0.6048, 0.7512], ["Al", 0.5258, 0.1494, 0.5933], ["N", 0.5528, 0.2272, 0.7396], ["Al", 0.667, 0.6624, 0.4632], ["N", 0.7522, 0.983, 0.3041], ["N", 0.0189, 0.5793, 0.0254], ["Al", 0.5832, 0.388, 0.7218], ["O", 0.026, 0.374, 0.2894], ["O", 0.3854, 0.3629, 0.8678], ["O", 0.5294, 0.9485, 0.3471], ["Al", 0.4725, 0.0201, 0.0023], ["Al", 0.4404, 0.2212, 0.857], ["Al", 0.2311, 0.852, 0.6626], ["Al", 0.0616, 0.2233, 0.9897], ["O", 0.5818, 0.4692, 0.8527], ["N", 0.1548, 0.2102, 0.6401], ["O", 0.8886, 0.7663, 0.8996], ["O", 0.7306, 0.3597, 0.696], ["Al", 0.2152, 0.4845, 0.5462], ["O", 0.2741, 0.3671, 0.4639], ["O", 0.5253, 0.6464, 0.5098], ["Al", 0.0683, 0.6547, 0.64], ["Al", 0.0568, 0.8685, 0.1977], ["O", 0.8129, 0.5144, 0.1735], ["O", 0.8671, 0.5191, 0.3976], ["O", 0.5514, 0.9956, 0.5748], ["O", 0.9576, 0.3353, 0.0068], ["Al", 0.8151, 0.8311, 0.3139], ["Al", 0.7068, 0.2251, 0.752], ["O", 0.2722, 0.5931, 0.9659], ["O", 0.4704, 0.1713, 0.0024], ["O", 0.7703, 0.115, 0.6788], ["O", 0.4667, 0.4232, 0.6358], ["O", 0.9983, 0.7702, 0.5789], ["Al", 0.2065, 0.1261, 0.7644], ["O", 0.5966, 0.3308, 0.0925], ["Al", 0.6502, 0.938, 0.4429], ["O", 0.4122, 0.3728, 0.2054], ["Al", 0.2675, 0.8441, 0.0421], ["O", 0.3452, 0.1196, 0.8111], ["O", 0.8744, 0.2659, 0.4835], ["Al", 0.3634, 0.4559, 0.7481], ["O", 0.7927, 0.1411, 0.1114], ["O", 0.6794, 0.6889, 0.833], ["O", 0.6234, 0.1867, 0.4872], ["La", 0.8794, 0.4634, 0.5894], ["O", 0.6762, 0.8901, 0.7253], ["Al", 0.0837, 0.0758, 0.3448], ["O", 0.6243, 0.6081, 0.0493], ["N", 0.4893, 0.9492, 0.8588], ["Al", 0.6949, 0.2482, 0.1677], ["O", 0.2204, 0.4361, 0.7022], ["Al", 0.9352, 0.622, 0.8973], ["O", 0.973, 0.344, 0.7504], ["O", 0.9652, 0.6081, 0.7424], ["N", 0.7752, 0.3096, 0.2842], ["N", 0.0775, 0.544, 0.527], ["O", 0.9613, 0.1397, 0.2843], ["O", 0.7832, 0.2424, 0.8845], ["O", 0.6538, 0.5871, 0.3152], ["Al", 0.1589, 0.6167, 0.0738], ["Al", 0.8742, 0.3615, 0.8699], ["Al", 0.8322, 0.1259, 0.9642], ["Al", 0.2525, 0.2269, 0.515], ["O", 0.9514, 0.953, 0.1245], ["Al", 0.2816, 0.6759, 0.8394], ["O", 0.6633, 0.4137, 0.4495], ["N", 0.9795, 0.8103, 0.3261], ["La", 0.009, 0.9134, 0.9017], ["O", 0.1944, 0.8646, 0.5094], ["O", 0.1582, 0.9876, 0.2411], ["La", 0.2144, 0.3362, 0.2458], ["Al", 0.3298, 0.9616, 0.8551], ["Al", 0.8644, 0.0476, 0.2119], ["O", 0.9155, 0.9526, 0.7205], ["N", 0.1503, 0.7761, 0.1057], ["Al", 0.6108, 0.0139, 0.2337], ["O", 0.7759, 0.0028, 0.9099], ["O", 0.1836, 0.1681, 0.393]]}, "run_times": ["r²SCAN and HSE06 on the channel's crystal in our DFT code (4 atoms): 11 s on 16 vCPUs (Intel Xeon).", "melt and quench of the insulator on the channel with PET-MAD, 10 runs (306 atoms): 1,052 to 4,009 s each on 16 vCPUs (AMD EPYC, Intel Xeon).", "r²SCAN relaxation of the stack in our DFT code, 10 runs (396 atoms): 361 to 1,203 s each on 16 vCPUs (AMD EPYC, Intel Xeon).", "melt, quench and vibrations of the glass with PET-MAD, on its energy's gradient, 6 runs (118 atoms): 2,925 to 10,818 s each on 4 vCPUs (AMD EPYC).", "r²SCAN relaxation of the glass in our DFT code, 6 runs (118 atoms): 113 to 396 s each on 16 vCPUs (AMD EPYC, Intel Xeon).", "levels of the glass in our DFT code, once with HSE06 and twice with dielectric-dependent PBE0, 6 runs (118 atoms): 225 to 606 s each on 16 vCPUs (AMD EPYC, Intel Xeon)."]}